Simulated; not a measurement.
{"material": "amorphous SiO₂/largely crystalline HfO₂ with an oxide layer of 75% Pr and 25% P", "family": "dipole layers between amorphous silica and largely crystalline hafnia", "design": {"dopant": "Pr", "codopant": "P", "share": 25}, "added_cations_1e14_per_cm2": {"P": 1.81, "Pr": 5.44}, "method": "Learned potentials made this structure. NEP89 quenched the two films, and PET-MAD relaxed them, and then, with every mass set to 25 u, melted the middle of the stack at 5000 K, held it at 3200 K for 4.5 ps, cooled it to 1400 K in 9 ps and then to 100 K, and relaxed it. r²SCAN in our DFT code at 500 eV (PAW, Γ point, dipole correction) then relaxed it for up to 12 steps, towards 0.12 eV/Å. Atoms tagged 0 stayed where the potentials put them, and those tagged 2 moved as one body. The undoped stacks' and crystalline oxides' values were calculated beforehand in our DFT code, with the same PAW files. A threshold shift is the vacuum step of a blank, which is the same stack with a layer of HfO₂, less this stack's. The learned potential is poor for open 4f shells, so it melted La in place of Pr, and only the DFT relaxation tells the two apart. There Pr is trivalent, with its 4f electrons held in the core, so their levels are left out of the gap. In trials with P alone, no chain of bonds joined the silica to the hafnia in 3 of 16 cells. The shift of such a cell is that of two separate faces with the oxide between them, and not of a bonded gate stack.", "check_against_measurements": "This method missed its check: for six elements, differences between mean shifts were 0.32 V off, where 0.25 was allowed and predicting no change gives 0.44. That supports a large change's direction, and not its size. The other quantities are unchecked. No measured shift was compared for P. No measured shift was compared for Pr.", "limits": "There is no silicon channel, gate metal or fixed charge, and the layer was put at the interface by hand. The potentials have no explicit long-range electrostatics. PET-MAD's energies favour large dipoles more than r²SCAN's do, so it probably exaggerates differences between layers. The slab's free faces can set its gap. The melt's height is fixed by an assumed volume for each oxide, which the added thickness mostly repeats.", "note": "This is one small glass. Its step scatters from glass to glass by 0.6 to 1.2 V, depending on the layer, so only the mean of many is a prediction. A state's shares are as our DFT code divides it among the atoms, and another division would give other shares.", "caution": "Some of these results are doubtful; see the notes after them.", "zero_of_the_shifts": "The blank only adds HfO₂ to HfO₂, which should shift nothing, yet its vacuum step lies 0.26 ± 0.05 V from that of the stack with no layer, for an unknown cause. So the zero of these shifts is unsure by about that much, and those from the blank were mostly more negative than the measured ones.", "threshold_shift_of_all_cells_V": {"mean": -0.484, "standard_error": 0.085, "cells": 127, "mean_from_the_stack_with_no_layer": -0.223}, "r2SCAN": {"vacuum_step_hafnia_less_silica_eV": -1.628, "slab_gap_eV": 3.914, "highest_filled_state_shares": {"Si": 0.01, "O": 0.92, "Hf": 0.04, "Pr": 0.02, "P": 0.0}, "lowest_empty_state_shares": {"Si": 0.0, "O": 0.38, "Hf": 0.62, "Pr": 0.0, "P": 0.0}, "threshold_shift_V": 0.776, "largest_force_left_eV_per_angstrom": 0.11, "dopants": {"P": {"effective_coordination_number": 3.97, "oxygen_bond_angstrom": 1.543, "share_of_its_oxygens_on_Si": 0.0, "share_of_its_oxygens_on_Hf": 0.38}, "Pr": {"effective_coordination_number": 5.84, "oxygen_bond_angstrom": 2.413, "share_of_its_oxygens_on_Si": 0.17, "share_of_its_oxygens_on_Hf": 0.67}}, "Si_O_Si_bridges": 46, "oxygens_on_one_Si": 4, "O_O_bonds": 0}, "structure_from_the_learned_potentials": {"cell_angstrom": [10.5, 10.5, 30.0], "elements": "Si O Si O O O O O O Si O O O O Si Si O Si O Si O O O O Si O Si Si O O Si O O Si Si Si O O O Si O Si O O O Si Si Si Si O O O O O O O O O O O Si Si O O Si O O Si O O O O O O O Hf Hf O O Hf O O O Hf O O Hf O Hf O O Hf O Hf O O Hf Hf O O Hf O O Hf O O O O Hf Hf Hf O O O O O Hf O Hf O O O O O O O O Hf Hf O O O Hf Hf Hf O O O O O O Hf Hf O Pr O O O O O O O O O Pr P O Pr Pr Pr O P Pr O O O", "tags": "0001010000110101000111100111100111110110010100100001100100011101111000111121211111212121212121111122121121212222111221222221121112212212122212221111111111111111111111", "positions_angstrom": [[9.522, 5.212, 6.567], [1.116, 10.161, 7.777], [8.882, 2.516, 6.56], [1.966, 10.299, 12.554], [2.77, 6.05, 5.734], [8.328, 3.002, 12.548], [8.828, 3.955, 5.783], [6.67, 3.954, 9.133], [2.35, 8.626, 5.852], [1.227, 9.735, 6.188], [3.505, 10.404, 14.953], [9.202, 5.609, 12.417], [7.623, 1.512, 6.293], [4.538, 8.201, 10.337], [9.323, 7.994, 6.506], [3.432, 4.441, 9.29], [2.025, 3.406, 5.472], [4.542, 7.228, 9.017], [2.175, 1.933, 7.522], [2.824, 0.566, 11.378], [8.731, 1.251, 10.602], [0.82, 1.957, 9.656], [2.548, 2.132, 11.615], [5.944, 7.46, 8.199], [6.15, 8.318, 6.819], [4.345, 0.035, 11.614], [8.126, 6.704, 11.696], [9.962, 7.801, 9.661], [2.591, 0.193, 9.807], [8.635, 5.38, 7.934], [1.447, 2.0, 6.065], [7.287, 9.616, 10.613], [6.325, 2.123, 11.062], [7.414, 9.392, 12.215], [9.338, 4.071, 11.853], [1.407, 2.972, 10.809], [1.71, 0.561, 5.344], [4.296, 3.111, 9.634], [5.983, 8.777, 12.645], [3.375, 7.465, 6.302], [9.518, 6.581, 5.724], [7.717, 1.7, 11.799], [7.717, 8.217, 6.399], [4.31, 5.751, 9.645], [3.365, 7.484, 7.928], [2.111, 4.739, 6.448], [2.736, 9.565, 13.83], [8.258, 4.146, 8.91], [6.875, 0.624, 7.459], [3.033, 4.495, 7.744], [9.944, 7.774, 8.012], [6.188, 2.335, 16.091], [0.329, 3.476, 11.903], [5.924, 9.937, 6.911], [8.842, 2.826, 8.158], [9.826, 9.424, 9.997], [4.935, 7.755, 5.847], [0.576, 4.932, 6.946], [10.242, 9.147, 5.818], [0.626, 7.272, 10.598], [8.53, 10.334, 9.83], [5.831, 2.652, 9.597], [5.98, 1.523, 8.451], [8.559, 7.054, 10.177], [4.621, 8.941, 11.758], [8.982, 4.257, 10.308], [7.634, 0.398, 12.814], [1.67, 0.915, 8.675], [10.326, 1.927, 6.188], [8.086, 10.448, 8.304], [2.091, 4.298, 10.184], [3.587, 8.372, 12.897], [6.915, 4.209, 19.727], [5.257, 9.54, 17.415], [1.411, 4.643, 24.651], [10.004, 7.736, 16.696], [8.416, 6.088, 23.121], [9.83, 9.358, 19.625], [6.355, 6.575, 18.781], [10.288, 7.62, 20.504], [5.406, 4.295, 17.292], [1.45, 0.992, 20.968], [6.659, 2.252, 22.645], [10.344, 2.38, 20.476], [1.404, 2.2, 24.588], [1.429, 6.311, 20.92], [3.159, 3.495, 24.227], [3.391, 6.299, 18.881], [6.661, 3.502, 24.232], [1.52, 3.508, 20.58], [4.914, 9.894, 24.648], [1.307, 10.11, 19.179], [10.158, 7.495, 22.63], [3.146, 7.589, 20.478], [8.283, 6.605, 17.122], [10.161, 6.594, 18.755], [6.794, 8.069, 17.273], [4.916, 10.183, 19.286], [6.664, 10.222, 22.834], [8.416, 9.9, 24.645], [6.493, 2.413, 20.552], [3.164, 4.966, 22.836], [7.904, 3.887, 17.204], [6.517, 7.602, 20.562], [10.16, 10.221, 22.824], [8.394, 1.514, 20.797], [3.158, 2.245, 22.64], [3.208, 0.969, 18.831], [4.914, 0.837, 23.125], [10.164, 8.749, 24.214], [1.411, 0.834, 23.113], [10.152, 2.249, 22.634], [4.767, 3.567, 20.792], [4.94, 6.257, 20.982], [8.382, 6.605, 20.803], [8.412, 2.207, 24.597], [4.914, 6.085, 23.124], [6.624, 4.617, 15.11], [3.165, 8.748, 24.218], [6.674, 7.5, 22.639], [3.167, 7.494, 22.635], [3.166, 10.218, 22.827], [4.908, 4.646, 24.656], [6.95, 9.119, 19.308], [3.172, 8.986, 18.924], [1.413, 7.452, 24.583], [3.416, 3.546, 18.722], [3.147, 2.335, 20.455], [8.338, 5.312, 18.722], [8.423, 7.456, 24.596], [6.663, 4.973, 22.842], [6.223, 1.338, 18.88], [8.412, 0.841, 23.119], [1.413, 6.08, 23.117], [4.923, 4.937, 19.261], [4.906, 2.203, 24.601], [9.703, 3.975, 19.376], [4.919, 7.453, 24.594], [8.413, 4.65, 24.652], [10.162, 4.967, 22.831], [4.877, 1.026, 21.014], [6.669, 8.75, 24.224], [10.159, 3.496, 24.223], [1.414, 9.894, 24.638], [3.265, 8.326, 16.585], [9.817, 7.497, 14.851], [1.35, 5.269, 14.159], [5.666, 7.577, 15.761], [1.49, 8.785, 20.719], [0.967, 9.077, 17.438], [3.443, 6.031, 15.311], [1.292, 6.261, 16.527], [1.776, 8.553, 14.619], [8.457, 8.165, 12.512], [8.429, 0.39, 18.383], [6.604, 3.786, 16.382], [8.449, 9.164, 16.863], [0.593, 7.241, 13.035], [3.956, 2.226, 16.823], [5.504, 6.291, 13.986], [6.673, 6.174, 11.991], [2.067, 5.339, 15.487], [1.414, 4.913, 18.685], [2.253, 3.972, 16.2], [4.859, 8.786, 20.781], [0.094, 1.306, 18.781]]}, "structure_after_r2SCAN": {"cell_angstrom": [10.5, 10.5, 30.0], "elements": "Si O Si O O O O O O Si O O O O Si Si O Si O Si O O O O Si O Si Si O O Si O O Si Si Si O O O Si O Si O O O Si Si Si Si O O O O O O O O O O O Si Si O O Si O O Si O O O O O O O Hf Hf O O Hf O O O Hf O O Hf O Hf O O Hf O Hf O O Hf Hf O O Hf O O Hf O O O O Hf Hf Hf O O O O O Hf O Hf O O O O O O O O Hf Hf O O O Hf Hf Hf O O O O O O Hf Hf O Pr O O O O O O O O O Pr P O Pr Pr Pr O P Pr O O O", "tags": "0001010000110101000111100111100111110110010100100001100100011101111000111121211111212121212121111122121121212222111221222221121112212212122212221111111111111111111111", "positions_angstrom": [[9.522, 5.212, 6.567], [1.116, 10.161, 7.777], [8.882, 2.516, 6.56], [1.918, 10.253, 12.467], [2.77, 6.05, 5.734], [8.311, 2.976, 12.551], [8.828, 3.955, 5.783], [6.67, 3.954, 9.133], [2.35, 8.626, 5.852], [1.227, 9.735, 6.188], [3.321, 10.407, 14.876], [9.197, 5.58, 12.375], [7.623, 1.512, 6.293], [4.521, 8.209, 10.319], [9.323, 7.994, 6.506], [3.422, 4.432, 9.289], [2.025, 3.406, 5.472], [4.542, 7.228, 9.017], [2.175, 1.933, 7.522], [2.825, 0.553, 11.357], [8.71, 1.239, 10.6], [0.812, 1.937, 9.654], [2.548, 2.117, 11.62], [5.944, 7.46, 8.199], [6.15, 8.318, 6.819], [4.34, 0.032, 11.632], [8.13, 6.688, 11.665], [9.974, 7.805, 9.651], [2.631, 0.215, 9.777], [8.635, 5.38, 7.934], [1.447, 2.0, 6.065], [7.276, 9.601, 10.596], [6.305, 2.122, 11.063], [7.394, 9.359, 12.2], [9.319, 4.034, 11.843], [1.398, 2.944, 10.81], [1.71, 0.561, 5.344], [4.296, 3.114, 9.636], [5.965, 8.739, 12.613], [3.375, 7.465, 6.302], [9.518, 6.581, 5.724], [7.694, 1.677, 11.799], [7.717, 8.217, 6.399], [4.291, 5.751, 9.647], [3.365, 7.484, 7.928], [2.111, 4.739, 6.448], [2.644, 9.5, 13.749], [8.258, 4.146, 8.91], [6.875, 0.624, 7.459], [3.033, 4.495, 7.744], [9.944, 7.774, 8.012], [5.974, 1.944, 15.701], [0.296, 3.409, 11.882], [5.924, 9.937, 6.911], [8.842, 2.826, 8.158], [9.833, 9.422, 10.0], [4.935, 7.755, 5.847], [0.576, 4.932, 6.946], [10.242, 9.147, 5.818], [0.667, 7.248, 10.528], [8.527, 10.319, 9.831], [5.831, 2.652, 9.594], [5.98, 1.523, 8.451], [8.59, 7.041, 10.157], [4.614, 8.936, 11.746], [8.986, 4.225, 10.3], [7.603, 0.368, 12.799], [1.67, 0.915, 8.675], [10.326, 1.927, 6.188], [8.086, 10.448, 8.304], [2.087, 4.282, 10.199], [3.554, 8.34, 12.843], [6.697, 3.771, 19.377], [5.011, 9.076, 17.147], [1.189, 4.168, 24.317], [9.792, 7.382, 16.483], [8.194, 5.612, 22.787], [9.605, 8.889, 19.3], [6.125, 6.148, 18.448], [10.066, 7.155, 20.18], [5.185, 3.874, 16.952], [1.226, 0.545, 20.644], [6.437, 1.777, 22.311], [10.119, 1.95, 20.139], [1.182, 1.724, 24.254], [1.213, 5.843, 20.574], [2.938, 3.02, 23.893], [3.184, 5.906, 18.534], [6.439, 3.027, 23.898], [1.297, 3.062, 20.266], [4.692, 9.418, 24.314], [1.085, 9.675, 18.902], [9.936, 7.02, 22.296], [2.927, 7.149, 20.168], [8.068, 6.212, 16.817], [9.964, 6.152, 18.425], [6.589, 7.669, 16.972], [4.69, 9.746, 18.999], [6.442, 9.747, 22.5], [8.195, 9.424, 24.311], [6.273, 1.984, 20.219], [2.942, 4.491, 22.502], [7.673, 3.499, 16.831], [6.294, 7.149, 20.23], [9.938, 9.746, 22.49], [8.173, 1.078, 20.465], [2.937, 1.77, 22.306], [2.998, 0.548, 18.504], [4.692, 0.361, 22.791], [9.942, 8.273, 23.88], [1.19, 0.358, 22.779], [9.931, 1.774, 22.3], [4.558, 3.129, 20.47], [4.718, 5.802, 20.652], [8.16, 6.146, 20.465], [8.19, 1.732, 24.263], [4.692, 5.609, 22.79], [6.381, 4.245, 14.764], [2.943, 8.272, 23.884], [6.452, 7.025, 22.305], [2.945, 7.018, 22.301], [2.944, 9.743, 22.493], [4.686, 4.17, 24.322], [6.74, 8.701, 19.021], [2.94, 8.582, 18.678], [1.191, 6.976, 24.249], [3.19, 3.139, 18.42], [2.932, 1.912, 20.117], [8.122, 4.868, 18.371], [8.202, 6.981, 24.262], [6.441, 4.497, 22.508], [6.003, 0.92, 18.549], [8.19, 0.365, 22.785], [1.191, 5.604, 22.783], [4.701, 4.496, 18.92], [4.685, 1.727, 24.267], [9.494, 3.531, 19.015], [4.697, 6.977, 24.26], [8.191, 4.175, 24.318], [9.941, 4.491, 22.497], [4.666, 0.585, 20.689], [6.447, 8.274, 23.89], [9.937, 3.021, 23.889], [1.193, 9.418, 24.304], [3.058, 7.844, 16.396], [9.781, 7.205, 14.641], [1.327, 5.0, 13.856], [5.496, 7.253, 15.433], [1.251, 8.325, 20.431], [0.795, 8.656, 17.163], [3.33, 5.697, 15.118], [1.154, 5.856, 16.27], [1.716, 8.422, 14.476], [8.443, 8.14, 12.474], [8.196, -0.046, 18.125], [6.365, 3.388, 16.023], [8.22, 8.782, 16.562], [0.656, 7.044, 12.893], [3.746, 1.762, 16.458], [5.322, 5.944, 13.709], [6.678, 6.128, 11.866], [1.958, 4.98, 15.23], [1.213, 4.494, 18.39], [2.117, 3.588, 15.872], [4.647, 8.33, 20.481], [-0.145, 0.863, 18.471]]}, "notes_on_the_results": {"known_limit": "Where our DFT code holds a lanthanide's 4f shell in the core, it uses pslibrary's PAW files with an added f projector. That projector was set by agreement with VASP, so a repeat in VASP isn't wholly independent. "}, "run_times": ["melt and quench of 2 cells with the learned potential PET-MAD, 64 runs (166 atoms): 2,110 to 5,185 s each on 4 vCPUs (AMD EPYC, Intel Xeon).", "r²SCAN relaxation in our DFT code, 127 runs (166 atoms): 153 to 1,042 s each on 16 vCPUs (AMD EPYC, Intel Xeon).", "HSE06 single point in our DFT code, 4 runs (166 atoms): 473 to 722 s each on 16 vCPUs (AMD EPYC)."]}